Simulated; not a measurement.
{"formula": "ScMg2Rh", "space_group": "I4/mmm", "property": "electric field gradients and quadrupole couplings", "method": {"name": "r²SCAN", "program": "dft", "known_error": "In our tests on 74 crystals, 83 quadrupole couplings of various elements lay typically 10% from the measured ones, and within 25% four times in five, though small ones can be far off."}, "notes": ["The gradients are for atoms at rest. Vzz is the tensor's principal value of largest size. A coupling is the size of eQVzz/h, for the isotope's tabulated quadrupole moment Q (Stone, IAEA, INDC(NDS)-0833, 2021). A site's number counts its element's sites in the structure's order."], "caution": "Some of these results are doubtful; see the notes after them.", "structure": {"cell": {"a": 4.494, "c": 15.293}, "sites": [["Sc", "4e", 0, 0, 0.153], ["Mg", "4c", 0, 0.5, 0], ["Mg", "4e", 0, 0, 0.3551], ["Rh", "4d", 0, 0.5, 0.25]], "relaxed_in": "r²SCAN", "starting_structure": "a calculated one from the Alexandria database"}, "values": {"sites": {"Sc": {"Vzz_1e21_V_per_m2": 0.9, "asymmetry": 0.0, "Vzz_axis": "along c", "isotope": "45Sc", "quadrupole_coupling_size_MHz": 4.81, "highest_NQR_line_MHz": 1.03}, "Mg1": {"Vzz_1e21_V_per_m2": -0.44, "asymmetry": 0.45, "isotope": "25Mg", "quadrupole_coupling_size_MHz": 2.11, "highest_NQR_line_MHz": 0.609}, "Mg2": {"Vzz_1e21_V_per_m2": 0.48, "asymmetry": 0.0, "isotope": "25Mg", "quadrupole_coupling_size_MHz": 2.31, "highest_NQR_line_MHz": 0.693}, "Rh": {"Vzz_1e21_V_per_m2": 0.97, "asymmetry": 0.0}}}, "ground_state": {"method": "r²SCAN", "program": "dft", "energy_above_hull_meV_per_atom": 50, "magnetic_order": "none"}, "notes_on_the_results": {"notes": ["At Mg1, Mg2 and Rh, a coarser mesh of k-points may change the gradient by up to a quarter, or by 0.04 × 10²¹ V/m² where it is small."]}, "run_times": {"this_property": ["r²SCAN single point with electric field gradients (8 atoms, 2,700 k-points): 10 s on 16 vCPUs (AMD EPYC).", "r²SCAN single point with electric field gradients (8 atoms, 1,200 k-points): 19 s on 4 vCPUs (AMD EPYC).", "Together these used 3.9 vCPU-minutes."]}}